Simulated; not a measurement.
{"series": "Permittivity and gap: anatase TiO₂ with n times 1 Al for Ti and 1 Sb for Ti, in the lowest arrangement found, stress-free", "what_changes": "the share", "about": "These values are gathered from the members' own records, and the series may have further members that aren't given here. A pair of members is compared in the methods that have both. The methods disagree on it if two put it in opposite orders, each by more than any stated margin, and it's otherwise too close to tell if one is within that margin. Signs are counted likewise. A percentage is null where the mean size is within the margin. Agreement between methods doesn't show that they're right.", "quantities": [{"quantity": "1000 over the mean static permittivity", "methods_and_checks": [{"for": ["n = 0"], "about": "DFT in VASP at 0 K, in small ordered cells, from structures that the learned potential PET-MAD proposed. Each functional has its own relaxations. A ferroelectric cell's permittivity is that of one frozen domain. So a dopant or strain that makes it more polar can lower it here, and yet raise it at room temperature, by bringing the Curie point nearer. No such permittivity has a check against measurements. Of the checks against measurements that bear on such cells, r²SCAN+rVV10 passed 1 and missed 2, as the members' records say."}, {"for": ["n = 1 in 16 formula units, Ti₁₄AlSbO₃₂", "n = 1 in 8 formula units, Ti₆AlSbO₁₆", "n = 2 in 8 formula units, Ti₄Al₂Sb₂O₁₆", "n = 4 in 8 formula units, Al₄Sb₄O₁₆"], "about": "DFT in VASP at 0 K, in small ordered cells, from structures that the learned potential PET-MAD proposed. Each functional has its own relaxations. A ferroelectric cell's permittivity is that of one frozen domain. So a dopant or strain that makes it more polar can lower it here, and yet raise it at room temperature, by bringing the Curie point nearer. No such permittivity has a check against measurements. Of the checks against measurements that bear on such cells, r²SCAN+rVV10 passed 1 and missed 3, as the members' records say. It missed the check of changes with doping and alloying. A doped cell is one arrangement in one shape of cell, either of which can decide the sign of a change."}], "members": [{"member": "n = 0", "r²SCAN+rVV10": 21.0, "PBEsol": 19.3, "LDA": 22.4}, {"member": "n = 1 in 16 formula units, Ti₁₄AlSbO₃₂", "note": "As the cell repeats, its added Al and Sb atoms form endless rows of sites under 4 Å apart.", "r²SCAN+rVV10": 26.2, "PBEsol": 24.2, "LDA": 27.9}, {"member": "n = 1 in 8 formula units, Ti₆AlSbO₁₆", "note": "As the cell repeats, its added Al and Sb atoms form endless sheets of sites under 4 Å apart.", "r²SCAN+rVV10": 32.2, "PBEsol": 30.1, "LDA": 34.2}, {"member": "n = 2 in 8 formula units, Ti₄Al₂Sb₂O₁₆", "note": "As the cell repeats, its added Al and Sb atoms form endless sheets of sites under 4 Å apart.", "r²SCAN+rVV10": 45.1, "PBEsol": 41.9, "LDA": 47.3}, {"member": "n = 4 in 8 formula units, Al₄Sb₄O₁₆", "note": "As the cell repeats, its added Al and Sb atoms form an endless network of sites under 4 Å apart.", "r²SCAN+rVV10": 113.0, "PBEsol": 107.0, "LDA": 112.0}], "agreement": {"margin": 0.8, "all methods": {"on_each_member's_sign": {"agree": 5, "disagree": 0}, "on_each_pair's_order": {"agree": 10, "disagree": 0}}, "PBEsol against r²SCAN+rVV10": {"on_each_member's_sign": {"agree": 5, "disagree": 0}, "on_each_pair's_order": {"agree": 10, "disagree": 0}, "mean_difference": -3.0, "mean_absolute_difference_as_percent_of_the_mean_size": 6.3, "mean_absolute_difference_in_changes_between_members_as_percent_of_their_mean_size": 4.8}, "LDA against r²SCAN+rVV10": {"on_each_member's_sign": {"agree": 5, "disagree": 0}, "on_each_pair's_order": {"agree": 10, "disagree": 0}, "mean_difference": 1.26, "mean_absolute_difference_as_percent_of_the_mean_size": 3.5, "mean_absolute_difference_in_changes_between_members_as_percent_of_their_mean_size": 3.4}}}, {"quantity": "the permittivity between fields of ±1 MV/cm along the most polarisable axis", "methods_and_checks": [{"for": ["n = 0"], "about": "DFT in VASP at 0 K, in small ordered cells, from structures that the learned potential PET-MAD proposed. Each functional has its own relaxations. Of the checks against measurements that bear on such cells, r²SCAN+rVV10 passed none and missed 1, as the members' records say."}, {"for": ["n = 1 in 16 formula units, Ti₁₄AlSbO₃₂", "n = 1 in 8 formula units, Ti₆AlSbO₁₆", "n = 2 in 8 formula units, Ti₄Al₂Sb₂O₁₆", "n = 4 in 8 formula units, Al₄Sb₄O₁₆"], "about": "DFT in VASP at 0 K, in small ordered cells, from structures that the learned potential PET-MAD proposed. Each functional has its own relaxations. Of the checks against measurements that bear on such cells, r²SCAN+rVV10 passed none and missed 1, as the members' records say. A doped cell is one arrangement in one shape of cell, either of which can decide the sign of a change."}], "members": [{"member": "n = 0", "r²SCAN+rVV10": 57.3, "PBEsol": 62.6, "LDA": 53.1}, {"member": "n = 1 in 16 formula units, Ti₁₄AlSbO₃₂", "note": "As the cell repeats, its added Al and Sb atoms form endless rows of sites under 4 Å apart.", "r²SCAN+rVV10": 46.8, "PBEsol": 51.3, "LDA": 43.3}, {"member": "n = 1 in 8 formula units, Ti₆AlSbO₁₆", "note": "As the cell repeats, its added Al and Sb atoms form endless sheets of sites under 4 Å apart.", "r²SCAN+rVV10": 37.3, "PBEsol": 40.0, "LDA": 34.6}, {"member": "n = 2 in 8 formula units, Ti₄Al₂Sb₂O₁₆", "note": "As the cell repeats, its added Al and Sb atoms form endless sheets of sites under 4 Å apart.", "r²SCAN+rVV10": 30.3, "PBEsol": 33.1, "LDA": 27.8}, {"member": "n = 4 in 8 formula units, Al₄Sb₄O₁₆", "note": "As the cell repeats, its added Al and Sb atoms form an endless network of sites under 4 Å apart.", "r²SCAN+rVV10": 9.23, "PBEsol": 9.79, "LDA": 9.22}], "agreement": {"margin": 1.6, "all methods": {"on_each_member's_sign": {"agree": 5, "disagree": 0}, "on_each_pair's_order": {"agree": 10, "disagree": 0}}, "PBEsol against r²SCAN+rVV10": {"on_each_member's_sign": {"agree": 5, "disagree": 0}, "on_each_pair's_order": {"agree": 10, "disagree": 0}, "mean_difference": 3.17, "mean_absolute_difference_as_percent_of_the_mean_size": 8.8, "mean_absolute_difference_in_changes_between_members_as_percent_of_their_mean_size": 10.0}, "LDA against r²SCAN+rVV10": {"on_each_member's_sign": {"agree": 5, "disagree": 0}, "on_each_pair's_order": {"agree": 10, "disagree": 0}, "mean_difference": -2.58, "mean_absolute_difference_as_percent_of_the_mean_size": 7.1, "mean_absolute_difference_in_changes_between_members_as_percent_of_their_mean_size": 8.3}}}, {"quantity": "the gap, in eV", "methods_and_checks": [{"for": ["n = 0"], "about": "DFT in VASP at 0 K, in small ordered cells, from structures that the learned potential PET-MAD proposed. Each functional has its own relaxations, but for the hybrids and any G₀W₀, which are on the r²SCAN+rVV10 structures. Of the checks against measurements that bear on such cells, HSE06 passed 1 and missed none, as the members' records say."}, {"for": ["n = 1 in 16 formula units, Ti₁₄AlSbO₃₂", "n = 1 in 8 formula units, Ti₆AlSbO₁₆", "n = 2 in 8 formula units, Ti₄Al₂Sb₂O₁₆", "n = 4 in 8 formula units, Al₄Sb₄O₁₆"], "about": "DFT in VASP at 0 K, in small ordered cells, from structures that the learned potential PET-MAD proposed. Each functional has its own relaxations, but for the hybrids and any G₀W₀, which are on the r²SCAN+rVV10 structures. Of the checks against measurements that bear on such cells, HSE06 passed 1 and missed none, as the members' records say. A doped cell is one arrangement in one shape of cell, either of which can decide the sign of a change."}], "members": [{"member": "n = 0", "r²SCAN+rVV10": 2.55, "PBEsol": 2.14, "LDA": 2.11, "HSE06": 3.69, "dielectric-dependent hybrid": 3.5, "G₀W₀": 3.91}, {"member": "n = 1 in 16 formula units, Ti₁₄AlSbO₃₂", "note": "As the cell repeats, its added Al and Sb atoms form endless rows of sites under 4 Å apart.", "r²SCAN+rVV10": 2.57, "PBEsol": 2.19, "LDA": 2.15, "HSE06": 3.75, "dielectric-dependent hybrid": 3.64}, {"member": "n = 1 in 8 formula units, Ti₆AlSbO₁₆", "note": "As the cell repeats, its added Al and Sb atoms form endless sheets of sites under 4 Å apart.", "r²SCAN+rVV10": 2.52, "PBEsol": 2.15, "LDA": 2.12, "HSE06": 3.73, "dielectric-dependent hybrid": 3.71}, {"member": "n = 2 in 8 formula units, Ti₄Al₂Sb₂O₁₆", "note": "As the cell repeats, its added Al and Sb atoms form endless sheets of sites under 4 Å apart.", "r²SCAN+rVV10": 2.57, "PBEsol": 2.18, "LDA": 2.16, "HSE06": 3.81, "dielectric-dependent hybrid": 4.04}, {"member": "n = 4 in 8 formula units, Al₄Sb₄O₁₆", "note": "As the cell repeats, its added Al and Sb atoms form an endless network of sites under 4 Å apart.", "r²SCAN+rVV10": 3.39, "PBEsol": 2.5, "LDA": 2.72, "HSE06": 4.57, "dielectric-dependent hybrid": 5.57}], "agreement": {"margin": 0.02, "all methods": {"on_each_member's_sign": {"agree": 5, "disagree": 0}, "on_each_pair's_order": {"agree": 5, "disagree": 2, "too_close_to_tell": 3}}, "PBEsol against r²SCAN+rVV10": {"on_each_member's_sign": {"agree": 5, "disagree": 0}, "on_each_pair's_order": {"agree": 6, "disagree": 0, "too_close_to_tell": 4}, "mean_difference": -0.488, "mean_absolute_difference_as_percent_of_the_mean_size": 17.9, "mean_absolute_difference_in_changes_between_members_as_percent_of_their_mean_size": 60.8}, "LDA against r²SCAN+rVV10": {"on_each_member's_sign": {"agree": 5, "disagree": 0}, "on_each_pair's_order": {"agree": 6, "disagree": 0, "too_close_to_tell": 4}, "mean_difference": -0.468, "mean_absolute_difference_as_percent_of_the_mean_size": 17.2, "mean_absolute_difference_in_changes_between_members_as_percent_of_their_mean_size": 32.4}, "HSE06 against r²SCAN+rVV10": {"on_each_member's_sign": {"agree": 5, "disagree": 0}, "on_each_pair's_order": {"agree": 5, "disagree": 1, "too_close_to_tell": 4}, "mean_difference": 1.19, "mean_absolute_difference_as_percent_of_the_mean_size": 43.8, "mean_absolute_difference_in_changes_between_members_as_percent_of_their_mean_size": 13.1}, "dielectric-dependent hybrid against r²SCAN+rVV10": {"on_each_member's_sign": {"agree": 5, "disagree": 0}, "on_each_pair's_order": {"agree": 5, "disagree": 2, "too_close_to_tell": 3}, "mean_difference": 1.37, "mean_absolute_difference_as_percent_of_the_mean_size": 50.4, "mean_absolute_difference_in_changes_between_members_as_percent_of_their_mean_size": 162.5}}}]}